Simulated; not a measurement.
{"series": "Core levels after adsorption of WCl6 on the metals, nitrides and oxides that meet in selective deposition", "what_changes": "the surface", "about": "These values are gathered from the members' own records, and the series may have further members that aren't given here. A pair of members is compared in the methods that have both. The methods disagree on it if two put it in opposite orders, each by more than any stated margin, and it's otherwise too close to tell if one is within that margin. Signs are counted likewise. A percentage is null where the mean size is within the margin. Agreement between methods doesn't show that they're right.", "quantities": [{"quantity": "W 4f7/2 binding energy from the clean face's vacuum level, in eV", "methods_and_checks": ["Plane-wave PAW DFT in VASP 6.6.1, as the difference of total energies with and without a core hole, corrected on a surface for the hole's periodic images. Each functional takes the same structure, which r²SCAN+rVV10 in our DFT code relaxed, mostly from a learned potential's proposal. Each element's binding energies are tied to one measured line, so the functionals' agreement on their size shows little, and it's their changes between members that test them. The runs have a frozen core, and on our test molecules r²SCAN's 2p shifts of Al, Si, P and S were on average 6 to 7% larger than all-electron PySCF's, by up to 0.6 eV, and some metals' were off by as large a share or more. A small shift whose initial- and final-state parts nearly cancel can be off by a larger one. A member with unlike atoms of an element gives the sort that its note names. Unless the quantity names an element, that atom can be of another element from one member to the next, as the one that binds comes first. Outside metals each face has its own zero, its vacuum level, so a change of binding energy between faces includes that of their potentials, and spectra wouldn't show it as it stands. Members can differ in their site and coverage, and their own records have the known errors."], "members": [{"member": "hydroxylated monoclinic HfO₂(-111), with 2.3 terminal OH and 2.3 bridging OH per nm²", "note": "4f7/2 of W in WCl6, bonded to 6 Cl, and to O of the surface; its own record has a doubt; its sort is unchecked against measurements. Its energy was slow to settle, probably as electrons drifted into a level that the hole pulls down, so every functional's value may include some or all of that transfer.", "r²SCAN": 41.06, "HSE06": 41.44, "PBEsol": 40.54}, {"member": "amorphous SiO₂ with 4.1 OH per nm²", "note": "4f7/2 of W in WCl6 (which has no bond to the surface), bonded to 6 Cl; its own record has a doubt; its sort is unchecked against measurements. Its energy was slow to settle, probably as electrons drifted into a level that the hole pulls down, so every functional's value may include some or all of that transfer.", "HSE06": 43.03, "PBEsol": 41.99}]}, {"quantity": "shift from free WCl6's W bonded to 6 Cl, in eV", "methods_and_checks": ["Plane-wave PAW DFT in VASP 6.6.1, as the difference of total energies with and without a core hole, corrected on a surface for the hole's periodic images. Each functional takes the same structure, which r²SCAN+rVV10 in our DFT code relaxed, mostly from a learned potential's proposal. Each element's binding energies are tied to one measured line, so the functionals' agreement on their size shows little, and it's their changes between members that test them. The runs have a frozen core, and on our test molecules r²SCAN's 2p shifts of Al, Si, P and S were on average 6 to 7% larger than all-electron PySCF's, by up to 0.6 eV, and some metals' were off by as large a share or more. A small shift whose initial- and final-state parts nearly cancel can be off by a larger one. A member with unlike atoms of an element gives the sort that its note names. Unless the quantity names an element, that atom can be of another element from one member to the next, as the one that binds comes first. Outside metals each face has its own zero, its vacuum level, so a change of binding energy between faces includes that of their potentials, and spectra wouldn't show it as it stands. Members can differ in their site and coverage, and their own records have the known errors."], "members": [{"member": "hydroxylated monoclinic HfO₂(-111), with 2.3 terminal OH and 2.3 bridging OH per nm²", "note": "4f7/2 of W in WCl6, bonded to 6 Cl, and to O of the surface; counted from free WCl6's W bonded to 6 Cl; its own record has a doubt; its sort is unchecked against measurements. Its energy was slow to settle, probably as electrons drifted into a level that the hole pulls down, so every functional's value may include some or all of that transfer.", "r²SCAN": -2.11, "HSE06": -2.1, "PBEsol": -2.09}, {"member": "amorphous SiO₂ with 4.1 OH per nm²", "note": "4f7/2 of W in WCl6 (which has no bond to the surface), bonded to 6 Cl; counted from free WCl6's W bonded to 6 Cl; its own record has a doubt; its sort is unchecked against measurements. Its energy was slow to settle, probably as electrons drifted into a level that the hole pulls down, so every functional's value may include some or all of that transfer.", "HSE06": -0.51, "PBEsol": -0.63}]}, {"quantity": "Cl 2p3/2 binding energy from the clean face's vacuum level, in eV", "methods_and_checks": ["Plane-wave PAW DFT in VASP 6.6.1, as the difference of total energies with and without a core hole, corrected on a surface for the hole's periodic images. Each functional takes the same structure, which r²SCAN+rVV10 in our DFT code relaxed, mostly from a learned potential's proposal. Each element's binding energies are tied to one measured line, so the functionals' agreement on their size shows little, and it's their changes between members that test them. The runs have a frozen core, and on our test molecules r²SCAN's 2p shifts of Al, Si, P and S were on average 6 to 7% larger than all-electron PySCF's, by up to 0.6 eV, and some metals' were off by as large a share or more. A small shift whose initial- and final-state parts nearly cancel can be off by a larger one. A member with unlike atoms of an element gives the sort that its note names. Unless the quantity names an element, that atom can be of another element from one member to the next, as the one that binds comes first. Outside metals each face has its own zero, its vacuum level, so a change of binding energy between faces includes that of their potentials, and spectra wouldn't show it as it stands. Members can differ in their site and coverage, and their own records have the known errors."], "members": [{"member": "hydroxylated monoclinic HfO₂(-111), with 2.3 terminal OH and 2.3 bridging OH per nm²", "note": "2p3/2 of Cl in WCl6, bonded to W, and to Hf of the surface; its sort is unchecked against measurements", "r²SCAN": 203.92, "HSE06": 204.0, "PBEsol": 203.93}, {"member": "amorphous SiO₂ with 4.1 OH per nm²", "note": "2p3/2 of Cl in WCl6 (which has no bond to the surface), bonded to W; its own record has a doubt; its sort is unchecked against measurements. Its energy was slow to settle, probably as electrons drifted into a level that the hole pulls down, so every functional's value may include some or all of that transfer.", "HSE06": 205.34, "PBEsol": 205.21}]}, {"quantity": "shift from free WCl6's Cl bonded to W, in eV", "methods_and_checks": ["Plane-wave PAW DFT in VASP 6.6.1, as the difference of total energies with and without a core hole, corrected on a surface for the hole's periodic images. Each functional takes the same structure, which r²SCAN+rVV10 in our DFT code relaxed, mostly from a learned potential's proposal. Each element's binding energies are tied to one measured line, so the functionals' agreement on their size shows little, and it's their changes between members that test them. The runs have a frozen core, and on our test molecules r²SCAN's 2p shifts of Al, Si, P and S were on average 6 to 7% larger than all-electron PySCF's, by up to 0.6 eV, and some metals' were off by as large a share or more. A small shift whose initial- and final-state parts nearly cancel can be off by a larger one. A member with unlike atoms of an element gives the sort that its note names. Unless the quantity names an element, that atom can be of another element from one member to the next, as the one that binds comes first. Outside metals each face has its own zero, its vacuum level, so a change of binding energy between faces includes that of their potentials, and spectra wouldn't show it as it stands. Members can differ in their site and coverage, and their own records have the known errors."], "members": [{"member": "hydroxylated monoclinic HfO₂(-111), with 2.3 terminal OH and 2.3 bridging OH per nm²", "note": "2p3/2 of Cl in WCl6, bonded to W, and to Hf of the surface; counted from free WCl6's Cl bonded to W; its sort is unchecked against measurements", "r²SCAN": -1.77, "HSE06": -1.73, "PBEsol": -1.75}, {"member": "amorphous SiO₂ with 4.1 OH per nm²", "note": "2p3/2 of Cl in WCl6 (which has no bond to the surface), bonded to W; counted from free WCl6's Cl bonded to W; its own record has a doubt; its sort is unchecked against measurements. Its energy was slow to settle, probably as electrons drifted into a level that the hole pulls down, so every functional's value may include some or all of that transfer.", "HSE06": -0.39, "PBEsol": -0.47}]}]}